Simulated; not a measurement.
{"material": "Ti₂Ga on 6H-SiC(000-1)", "family": "contacts to silicon carbide", "design": {"semiconductor": "6H-SiC", "face": "(000-1)", "contact": "Ti2Ga"}, "name": "Ti₂Ga on 6H-SiC(000-1)", "semiconductor": "6H-SiC", "semiconductor_face": "(000-1)", "contact": "Ti2Ga", "contact_structure": "relaxed from COD 1522382", "contact_space_group": "P6_3/mmc", "spin": "none, so any magnetic order is left out", "terminating_element": null, "segregated_element": null, "method": "Periodic cells of alternating semiconductor and contact, each with two interfaces and its own orientation of the contact, which takes the strain. The learned potential PET-MAD chose each cell's endings and arrangement. Our DFT code then relaxed all but the semiconductor's middle in r²SCAN (PAW, 480 eV). A barrier joins r²SCAN's Fermi level to the bulk's HSE06 band edges through the electrostatic potential in that middle, with spin–orbit coupling in the valence edge. It is the named face's, and the interface energy is the mean of that face's and the opposite one's. The interface energy is against the bulk semiconductor and the strained contact, whose strain energy is the learned potential's, at the chemical potentials given, which are in the middle of any range that is left free, and against the pure element for any added atoms. That with no reservoir has each cell at the potentials that favour it least, of those that the two crystals allow. A relaxation has settled once its forces are under 0.12 eV/Å and the next step promises under 0.03 eV, or once they are under 0.35 eV/Å and two steps have gained under 0.03 eV.", "check_against_measurements": {"summary": "This method failed its comparison with measurements on such contacts. Against 8 published barriers of cleanly laid or reacted contacts on bare 6H-SiC, it was 0.39 eV off (root mean square), and 0.18 eV too high on average. Seven more, on oxygen-covered 3C-SiC, were 0.71 eV too low. Over all 15, the difference between two contacts was 0.51 eV off, which is worse than the 0.41 eV of predicting none, and had the right sign in only 12 of 23 pairs that differ by 0.2 eV or more. Most compounds, and interface energies, are unchecked. The calculated gaps are 0.11 to 0.14 eV under the measured ones in Hara's thesis (Kyoto University). So these values are this method's, and aren't known to be a real contact's.", "properties": {}}, "notes": ["with one cell, the barrier is that of the arrangement found, and another search could give a different one", "on this polar face the barrier is rough, as the potential's slope in the semiconductor's middle is followed in a straight line to the face", "every interface is clean and at 0 K; the search lets the outer 3 to 4 Å of each crystal mix, which for a reactive metal can take up most or all of the contact, as that may be only 11 Å thick", "the search is short and can miss the lowest arrangement, and the barriers have no image lowering or band bending", "the k-mesh is shifted to leave out the zone's centre, so states at a band's very edge aren't sampled; a negative barrier means that the Fermi level lies in the band, and its size is rough", "VASP supplied the band edges' small steps from the k-mesh to the true extrema, and the spin–orbit shift", "the search could add or remove outer atoms, so the element that meets the contact needn't be the one that usually ends this face"], "electron_barrier_eV": 0.39, "hole_barrier_eV": 2.52, "hse06_band_gap_eV": 2.91, "interface_energy_J_per_m2": 1.02, "interface_energy_with_no_reservoir_J_per_m2": 1.47, "values_are": "means over the cells", "cells_without_a_result": 0, "barrier_standard_error_eV": 0.27, "barrier_standard_error_is": "from the 0.27 eV by which such a contact's cells usually scatter", "chemical_potentials_against_the_elements_eV": {"Si": -0.36, "C": -0.36, "Ti": -0.35, "Ga": -0.69}, "cells": [{"contact_face": "(10-10)", "contact_strains_percent": [2.5, -2.3], "area_angstrom2": 49.2, "formula": "C56Ga12Si54Ti30", "electron_barrier_eV": 0.39, "hole_barrier_eV": 2.52, "interface_energy_J_per_m2": 1.02, "rough_electron_barrier_at_the_opposite_face_eV": 0.62, "k_mesh": [6, 4, 1], "largest_force_eV_per_angstrom": 0.081, "relaxation_settled": true, "thickest_mixed_layer_angstrom": 0.1, "contact_atoms": 42, "contact_atoms_over_3.6_angstrom_from_the_semiconductors": 25, "structure_from_the_learned_potential": {"lattice_angstrom": [[4.615, 2.664, 0.0], [-4.615, 7.993, 0.0], [1.158, 1.368, 36.337]], "species": ["Ti", "Ga", "Ga", "Ti", "Ga", "Ti", "Ga", "Ti", "Ti", "Ti", "Ti", "C", "Ti", "C", "Ti", "Si", "Si", "Si", "Si", "Si", "Si", "C", "C", "C", "C", "C", "C", "Si", "Si", "Si", "Si", "Si", "Si", "C", "C", "C", "C", "C", "C", "Si", "Si", "Si", "Si", "Si", "Si", "C", "C", "C", "C", "C", "C", "Si", "Si", "Si", "Si", "Si", "Si", "C", "C", "C", "C", "C", "C", "Si", "Si", "Si", "Si", "Si", "Si", "C", "C", "C", "C", "C", "C", "Si", "Si", "Si", "Si", "Si", "Si", "C", "C", "C", "C", "C", "C", "Si", "Si", "Si", "Si", "Si", "Si", "C", "C", "C", "C", "C", "C", "Si", "Si", "Si", "Si", "Si", "Si", "C", "C", "C", "C", "C", "C", "Si", "Si", "Si", "Si", "Si", "Si", "C", "C", "C", "C", "C", "C", "Ti", "Ti", "Ti", "Ti", "Ti", "Ti", "Ga", "Ga", "Ti", "Ga", "Ga", "Ti", "Ti", "Ti", "Ti", "Ti", "Ti", "Ti", "Ti", "Ga", "Ga", "Ga", "Ga", "Ti", "Ti", "Ti", "Ti", "Ti", "Ti"], "cartesian_positions_angstrom": [[-0.584, 7.765, -15.41], [-0.618, 2.197, -14.836], [-3.148, 6.93, -14.922], [1.572, 3.668, -15.008], [0.334, 5.743, -14.339], [-1.996, 4.57, -14.412], [-1.078, 9.98, -14.179], [1.187, 1.134, -13.087], [-1.476, 7.02, -12.624], [0.628, 8.693, -12.452], [-0.097, 3.663, -12.407], [-1.544, 9.3, -12.252], [2.961, 3.549, -12.275], [-1.957, 4.939, -12.27], [1.467, 6.023, -12.146], [0.026, 1.771, -10.462], [-1.529, 9.655, -10.394], [-1.6, 4.558, -10.385], [-3.051, 7.184, -10.353], [1.515, 4.374, -10.317], [-0.012, 7.098, -10.316], [3.098, 3.484, -9.843], [-0.076, 3.558, -9.812], [0.046, 8.884, -9.766], [1.544, 6.194, -9.773], [1.526, 0.924, -9.71], [-1.553, 6.267, -9.681], [3.086, 3.533, -7.908], [-0.024, 3.555, -7.892], [1.54, 6.209, -7.869], [0.021, 8.885, -7.859], [1.535, 0.905, -7.843], [-1.541, 6.238, -7.819], [3.077, 5.311, -7.278], [1.53, 2.686, -7.273], [-4.614, 7.994, -7.252], [-0.001, 5.326, -7.257], [1.543, 7.985, -7.24], [-1.532, 8.015, -7.237], [-3.076, 5.325, -5.339], [-1.535, 8.001, -5.339], [-1.537, 2.658, -5.358], [0.003, 5.326, -5.349], [-0.001, 0.002, -5.347], [1.536, 2.674, -5.357], [0.004, 8.884, -4.72], [1.537, 0.895, -4.729], [1.542, 6.212, -4.727], [-1.536, 6.218, -4.725], [3.076, 3.552, -4.728], [-0.004, 3.552, -4.73], [0.0, 8.882, -2.831], [1.538, 0.888, -2.831], [1.538, 6.217, -2.831], [-1.538, 6.217, -2.831], [3.077, 3.553, -2.831], [0.0, 3.553, -2.831], [-1.538, 9.77, -2.204], [0.0, 1.776, -2.204], [0.0, 7.105, -2.204], [-3.077, 7.105, -2.204], [1.538, 4.441, -2.204], [-1.538, 4.441, -2.204], [-1.538, 9.77, -0.317], [0.0, 1.776, -0.317], [0.0, 7.105, -0.317], [-3.077, 7.105, -0.317], [1.538, 4.441, -0.317], [-1.538, 4.441, -0.317], [-3.077, 5.329, 0.307], [-1.538, 7.993, 0.307], [-1.538, 2.664, 0.307], [0.0, 5.329, 0.307], [0.0, 0.0, 0.307], [1.538, 2.664, 0.307], [-3.077, 5.329, 2.2], [-1.538, 7.993, 2.2], [-1.538, 2.664, 2.2], [0.0, 5.329, 2.2], [0.0, 0.0, 2.2], [1.538, 2.664, 2.2], [-1.538, 9.77, 2.831], [0.0, 1.776, 2.831], [0.0, 7.105, 2.831], [-3.077, 7.105, 2.831], [1.538, 4.441, 2.831], [-1.538, 4.441, 2.831], [-1.538, 9.767, 4.713], [0.002, 1.773, 4.712], [-0.001, 7.104, 4.713], [-3.079, 7.102, 4.713], [1.54, 4.439, 4.712], [-1.539, 4.441, 4.712], [-0.002, 8.878, 5.353], [1.54, 0.883, 5.35], [1.538, 6.217, 5.347], [-1.54, 6.218, 5.35], [3.078, 3.549, 5.347], [0.001, 3.551, 5.344], [-0.002, 3.548, 7.213], [1.537, 6.22, 7.219], [3.081, 3.546, 7.219], [-3.076, 8.873, 7.222], [-1.544, 6.218, 7.222], [0.0, 8.879, 7.228], [3.074, 5.324, 7.839], [1.539, 2.657, 7.845], [-0.004, 5.329, 7.844], [-4.611, 7.988, 7.864], [-3.078, 5.33, 7.863], [-1.537, 7.991, 7.872], [-1.522, 2.669, 9.705], [1.535, 2.645, 9.711], [-0.016, 5.327, 9.709], [-4.593, 7.981, 9.746], [-3.072, 5.348, 9.745], [-1.551, 7.983, 9.755], [-0.005, 3.545, 10.366], [3.088, 3.555, 10.372], [1.55, 6.219, 10.371], [-3.077, 8.875, 10.436], [-1.542, 6.214, 10.434], [0.002, 8.879, 10.438], [1.525, 4.431, 11.747], [3.058, 1.869, 11.875], [0.068, 7.036, 11.861], [-1.576, 4.435, 11.975], [-0.019, 1.732, 11.974], [-3.084, 7.096, 12.135], [0.281, 3.681, 13.794], [-1.22, 8.165, 13.735], [2.639, 5.063, 14.05], [4.259, 2.736, 14.251], [1.428, 7.628, 14.219], [1.66, 1.819, 14.644], [-0.659, 5.817, 14.59], [-0.566, 3.158, 16.276], [-2.869, 7.206, 15.939], [1.537, 4.414, 16.204], [-0.609, 8.473, 16.188], [4.007, 3.169, 16.989], [1.705, 7.142, 16.922], [1.736, 1.798, 17.284], [-0.661, 5.856, 17.202], [2.854, 5.097, 18.635], [0.579, 9.207, 18.415], [0.554, 3.838, 18.807], [-1.745, 7.837, 18.787], [-1.85, 5.035, 19.591], [0.534, 1.209, 19.667], [0.574, 6.552, 19.541], [2.907, 2.552, 19.873]]}, "structure_relaxed_in_r2scan": {"lattice_angstrom": [[4.615, 2.664, 0.0], [-4.615, 7.993, 0.0], [1.188, 1.391, 36.269]], "species": ["Ti", "Ga", "Ga", "Ti", "Ga", "Ti", "Ga", "Ti", "Ti", "Ti", "Ti", "C", "Ti", "C", "Ti", "Si", "Si", "Si", "Si", "Si", "Si", "C", "C", "C", "C", "C", "C", "Si", "Si", "Si", "Si", "Si", "Si", "C", "C", "C", "C", "C", "C", "Si", "Si", "Si", "Si", "Si", "Si", "C", "C", "C", "C", "C", "C", "Si", "Si", "Si", "Si", "Si", "Si", "C", "C", "C", "C", "C", "C", "Si", "Si", "Si", "Si", "Si", "Si", "C", "C", "C", "C", "C", "C", "Si", "Si", "Si", "Si", "Si", "Si", "C", "C", "C", "C", "C", "C", "Si", "Si", "Si", "Si", "Si", "Si", "C", "C", "C", "C", "C", "C", "Si", "Si", "Si", "Si", "Si", "Si", "C", "C", "C", "C", "C", "C", "Si", "Si", "Si", "Si", "Si", "Si", "C", "C", "C", "C", "C", "C", "Ti", "Ti", "Ti", "Ti", "Ti", "Ti", "Ga", "Ga", "Ti", "Ga", "Ga", "Ti", "Ti", "Ti", "Ti", "Ti", "Ti", "Ti", "Ti", "Ga", "Ga", "Ga", "Ga", "Ti", "Ti", "Ti", "Ti", "Ti", "Ti"], "cartesian_positions_angstrom": [[-0.564, 7.756, -15.408], [-0.602, 2.13, -14.782], [-3.135, 6.926, -14.922], [1.562, 3.649, -15.025], [0.312, 5.701, -14.346], [-2.007, 4.511, -14.432], [-1.132, 9.94, -14.171], [1.162, 1.096, -13.0], [-1.451, 7.005, -12.694], [0.628, 8.766, -12.474], [-0.09, 3.65, -12.392], [-1.515, 9.232, -12.251], [2.974, 3.522, -12.264], [-2.008, 4.964, -12.287], [1.463, 6.025, -12.154], [0.048, 1.774, -10.483], [-1.524, 9.639, -10.399], [-1.595, 4.556, -10.41], [-3.063, 7.176, -10.359], [1.523, 4.379, -10.341], [-0.031, 7.083, -10.333], [3.102, 3.475, -9.846], [-0.064, 3.558, -9.8], [0.034, 8.864, -9.733], [1.542, 6.198, -9.77], [1.54, 0.91, -9.691], [-1.568, 6.253, -9.663], [3.085, 3.529, -7.916], [-0.023, 3.556, -7.898], [1.538, 6.209, -7.876], [0.02, 8.877, -7.848], [1.538, 0.898, -7.84], [-1.544, 6.231, -7.814], [3.075, 5.309, -7.273], [1.53, 2.681, -7.264], [-4.614, 7.992, -7.242], [0.0, 5.326, -7.245], [1.542, 7.979, -7.222], [-1.532, 8.008, -7.218], [-3.077, 5.324, -5.337], [-1.535, 8.001, -5.336], [-1.538, 2.654, -5.364], [0.003, 5.325, -5.35], [-0.002, 0.002, -5.35], [1.535, 2.673, -5.361], [0.003, 8.886, -4.71], [1.537, 0.894, -4.72], [1.542, 6.211, -4.719], [-1.536, 6.218, -4.717], [3.074, 3.549, -4.721], [-0.006, 3.549, -4.724], [0.0, 8.882, -2.831], [1.538, 0.888, -2.831], [1.538, 6.217, -2.831], [-1.538, 6.217, -2.831], [3.077, 3.553, -2.831], [0.0, 3.553, -2.831], [-1.538, 9.77, -2.204], [0.0, 1.776, -2.204], [0.0, 7.105, -2.204], [-3.077, 7.105, -2.204], [1.538, 4.441, -2.204], [-1.538, 4.441, -2.204], [-1.538, 9.77, -0.317], [0.0, 1.776, -0.317], [0.0, 7.105, -0.317], [-3.077, 7.105, -0.317], [1.538, 4.441, -0.317], [-1.538, 4.441, -0.317], [-3.077, 5.329, 0.307], [-1.538, 7.993, 0.307], [-1.538, 2.664, 0.307], [0.0, 5.329, 0.307], [0.0, 0.0, 0.307], [1.538, 2.664, 0.307], [-3.077, 5.329, 2.2], [-1.538, 7.993, 2.2], [-1.538, 2.664, 2.2], [0.0, 5.329, 2.2], [0.0, 0.0, 2.2], [1.538, 2.664, 2.2], [-1.538, 9.77, 2.831], [0.0, 1.776, 2.831], [0.0, 7.105, 2.831], [-3.077, 7.105, 2.831], [1.538, 4.441, 2.831], [-1.538, 4.441, 2.831], [-1.536, 9.77, 4.716], [0.001, 1.776, 4.717], [0.0, 7.107, 4.717], [-3.078, 7.106, 4.717], [1.539, 4.442, 4.717], [-1.538, 4.442, 4.717], [-0.0, 8.881, 5.348], [1.541, 0.888, 5.345], [1.538, 6.219, 5.344], [-1.538, 6.22, 5.345], [3.077, 3.552, 5.344], [0.002, 3.553, 5.343], [-0.0, 3.553, 7.227], [1.538, 6.223, 7.231], [3.081, 3.55, 7.231], [-3.074, 8.878, 7.231], [-1.541, 6.222, 7.231], [0.001, 8.883, 7.236], [3.076, 5.329, 7.84], [1.54, 2.661, 7.85], [-0.003, 5.332, 7.849], [-4.609, 7.993, 7.856], [-3.075, 5.335, 7.855], [-1.536, 7.995, 7.867], [-1.525, 2.673, 9.72], [1.53, 2.65, 9.734], [-0.017, 5.328, 9.732], [-4.6, 7.986, 9.748], [-3.075, 5.348, 9.746], [-1.551, 7.989, 9.763], [-0.006, 3.548, 10.363], [3.09, 3.555, 10.348], [1.548, 6.229, 10.344], [-3.079, 8.871, 10.413], [-1.55, 6.221, 10.41], [0.001, 8.883, 10.398], [1.55, 4.454, 11.726], [3.069, 1.864, 11.831], [0.066, 7.053, 11.815], [-1.546, 4.417, 11.915], [-0.027, 1.767, 11.915], [-3.1, 7.094, 12.02], [0.327, 3.704, 13.76], [-1.339, 8.101, 13.658], [2.689, 5.101, 14.038], [4.296, 2.725, 14.152], [1.426, 7.682, 14.109], [1.689, 1.83, 14.619], [-0.637, 5.835, 14.554], [-0.538, 3.188, 16.238], [-2.874, 7.204, 15.927], [1.517, 4.41, 16.222], [-0.649, 8.462, 16.085], [3.964, 3.174, 16.869], [1.68, 7.141, 16.79], [1.714, 1.785, 17.241], [-0.673, 5.853, 17.152], [2.835, 5.088, 18.574], [0.538, 9.2, 18.339], [0.521, 3.819, 18.832], [-1.76, 7.808, 18.745], [-1.913, 5.032, 19.501], [0.508, 1.166, 19.585], [0.618, 6.544, 19.468], [2.894, 2.544, 19.74]]}}], "notes_on_the_results": {"notes": ["the search could add or remove atoms at the chemical potentials given, as if from a reservoir, and the interface energy includes what that gained; had the two crystals been their only source, with pure elements left over, the same cells would give 1.47 J/m², or less if those elements reacted in turn"]}, "run_times": ["structure search with the learned potential PET-MAD, 3 runs (152 to 220 atoms): 830 to 968 s each on 16 vCPUs (AMD EPYC, Intel Xeon).", "r²SCAN relaxation in our DFT code (152 atoms): 297 s on 16 vCPUs (Intel Xeon).", "r²SCAN single point in our DFT code (152 atoms): 1,819 s on 16 vCPUs (Intel Xeon)."]}